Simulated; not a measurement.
{"formula": "Sc6Ga2C", "space_group": "Fm-3m", "property": "orbital make-up of the electronic states", "method": {"name": "r²SCAN, with Löwdin's projections of the states", "program": "our DFT code", "known_error": "In our tests on 61 crystals, our DFT code and VASP agreed within 0.05 eV on a centre and 1 point on a share nine times in ten, but another choice of orbitals often changes a share by 10 to 60% of itself, and typically moves a centre by 0.1 eV, or by 0.3 for an early metal's d and 0.7 for a metal's p."}, "notes": ["Our DFT code projects the states on free atoms' orbitals, made orthogonal by Löwdin's method, and our own script averages over energy, so counts and shares are approximate.", "A shell's centre is the mean energy of the middle 80% of its filled states, over all its element's atoms, and its marks are the means around their 10% and 90% points. Its count includes its share of the bonds, so a formally empty shell has one too.", "Energies are from the Fermi level, and states are counted down to −17 eV. A shell may have gaps between its marks, so its centre is a mean and needn't be a level. Weight in a distant band can pull a mark far out, and the centre too.", "Densities of states are of both spins, and are converged to about 5%, except beside narrow peaks and in dips. Those at the Fermi level are averaged over about 0.1 eV, so beside a steep edge they take in its tail.", "The rest of the states lies in shells that aren't named, such as most elements' outer s, or in no orbital, as between the atoms. Most metals' empty p shells aren't projected on, so their neighbours' counts and shares take in part of that weight.", "The d shell of Sc is wide enough to take in part of the neighbours' states, so its weight in the filled states and at the Fermi level can be too high."], "caution": "The crystal's structure or ground state is in some doubt; see the notes after the results.", "structure": {"cell": {"a": 8.867}, "sites": [["Sc", "24e", 0.247, 0, 0], ["Ga", "8c", 0.25, 0.25, 0.25], ["C", "4a", 0, 0, 0]], "relaxed_in": "r²SCAN", "starting_structure": "a calculated one from the Alexandria database"}, "values": {"filled_shells": {"Sc 3d": {"electrons_per_atom": 1.8, "centre_eV": -1.81, "lower_mark_eV": -5.1, "upper_mark_eV": -0.2}, "Ga 4s": {"electrons_per_atom": 1.3, "centre_eV": -6.48, "lower_mark_eV": -7.1, "upper_mark_eV": -4.6}, "Ga 4p": {"electrons_per_atom": 2.9, "centre_eV": -1.92, "lower_mark_eV": -3.8, "upper_mark_eV": -1.1}, "C 2p": {"electrons_per_atom": 3.4, "centre_eV": -3.26, "lower_mark_eV": -4.0, "upper_mark_eV": -1.8}}, "states_at_the_fermi_level_per_eV_per_atom": 0.67, "mean_states_per_eV_per_atom_in_ranges_from_the_fermi_level": {"−1.5 to 0 eV": 0.65, "−0.3 to 0 eV": 0.58, "0 to 0.3 eV": 0.86, "0 to 1.5 eV": 0.96}, "shares_at_the_fermi_level_percent": {"Sc 3d": 87, "Ga 4p": 5, "C 2p": 1, "the rest": 6}, "states_at_the_fermi_level_per_eV_per_atom_of_its_element": {"Sc 3d": 0.88, "Ga 4s": 0.004, "Ga 4p": 0.17, "C 2p": 0.05}}, "ground_state": {"method": "r²SCAN", "program": "our DFT code", "energy_above_hull_meV_per_atom": 33, "magnetic_order": "ferromagnetic", "kind_of_order_is_decided_in_this_method": false}, "notes_on_the_results": {"notes": ["Within 1.5 eV of the Fermi level the density of states, per eV and atom and averaged over about 0.1 eV, is highest (1.49) at −1.15 eV. It stays above half of that from −1.48 to −0.93 eV. Within 1.5 eV of the Fermi level it is lowest (0.098) at −0.65 eV.", "The remaining notes are on the crystal's structure and ground state.", "The magnetic order is undecided, since the lowest states are too close to rank with confidence. DFT often gives a metal weak moments that the real one lacks, so this one's may not be real."]}, "run_times": {"this_property": ["Our DFT code, r²SCAN single point with density of states (9 atoms, 7×7×7 k-mesh, 13×13×13 k-mesh for the density of states, spin-polarised): 16 s on 16 vCPUs (AMD EPYC)."]}}